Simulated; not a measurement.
{"film": "amorphous Ga–Zn oxide (Ga:Zn = 2:1)", "defect": "an oxygen vacancy", "method": "Plane-wave PAW DFT in VASP 6.6.1, with the potentials In_d, Ga_d_GW, Zn, O and H, at 450 eV, in a periodic amorphous cell of about 72 metal atoms, made self-consistent at the one k-point (¼, ¼, ¼). Each run begins with a rough one in PBEsol, which in a charged cell gives a BRMIX warning, as it starts from neutral atoms. Every run is a single point at a structure that r²SCAN relaxed in our DFT code, in a cell that a learned potential had quenched. A defect's structure is a minimum from a search about one site. It needn't be the lowest there, nor its charge the stable one. The cell has one defect for about 100 O, and a uniform background cancels any charge. Its O are matched to the perfect film's by the least movement, which also names any vacant site, and a distance from the defect is from the nearest of that site and its H. r²SCAN and LAK are meta-GGAs, and HSE06 is a screened hybrid. A quadrupole coupling, as NMR sees it, is C_Q = eQV_zz/h, where V_zz is the largest principal value in size of the electric field gradient at the nucleus, with the atoms at rest and no spin. η is that tensor's asymmetry, from 0 to 1, and near 1 the sign of C_Q means little. Q is 2.85783 for ²H, −25.58 for ¹⁷O, 772 for ¹¹⁵In, 107 for ⁷¹Ga and 122 for ⁶⁷Zn, in mb (Pyykkö, Mol. Phys. 116, 1328, 2018), the last good to 8%. The cores are frozen, so their polarisation is left out. The atoms described are any H, any hydroxyl's O, the nearest metal to any H on metal and, where electrons are trapped, the nearby metal or pair of metals whose spheres gain most s electrons in r²SCAN. Beside an H, those must also match the metals that hold the electrons in our DFT code. If that leaves no O or no metal, the most changed one is added, which is that within 4 Å whose 1s level the defect moves most, up or down. In, Ga and Zn count as bonded to O within 2.65, 2.35 and 2.5 Å, and to H within 2.45, 2.2 and 2.25, and H to O within 1.3.", "film's_making": "The film is modelled by 8 cubic, periodic and stoichiometric cells of 168 atoms, with no surface and no hydrogen of their own. A learned potential cooled each from a melt, at 10 K/ps from 1,900 to 700 K, at no pressure. r²SCAN relaxed the cells to zero pressure, though a cube keeps a shear stress of about 1 GPa, and aged them: it put a vacancy (neutral, and +2) or a proton at each O, or a hydride beside each metal atom, relaxed, undid that and relaxed again, and kept any form that was over 0.04 eV lower with no O–O or metal–metal bond. A wider search can still find lower ones. A sputtered or ALD film isn't made so, and its structure may differ.", "known_errors": "Against PySCF's r²SCAN with all electrons in 11 small molecules, the gradients at In, Ga and Zn were on average 10 to 12% too small with the usual potentials, and 2 to 4% with semicore ones, which free the next s and p shells. With either they were about 4% too small at O, and 3% too large at H. In four cells of amorphous InGaZnO₄, semicore potentials raised In's by 10%, Ga's by 9% and Zn's by 4%. No value here is corrected for that. In five defects' cells with the usual potentials, a cutoff of 600 eV or four k-points moved an element's in r²SCAN by under 1% on average. No larger cell was tried, and no second code has repeated a film.", "lab_check": "Against seven measured couplings of Zn, Ga and O in crystalline oxides and hydroxides, r²SCAN's median miss was 20%, which misses our bar of 15%, LAK's 20% and HSE06's 18%. r²SCAN's were 20 to 26% too small at three Ga, 43% at the one Zn, and up to 17% too large at three O. With semicore potentials, which we tried afterwards, its median miss was 18%. We found none at In or H, or in a film.", "series": "Quadrupole couplings: oxygen vacancies in amorphous Ga–Zn oxide (Ga:Zn = 2:1)", "cell": {"name": "cell 1, site 101", "atoms_with_no_defect": "Ga48 Zn24 O96", "side_Å": 12.83, "film's_density_g/cm³": 5.08}, "charge": "+2", "metals_about_the_vacant_site_in_the_perfect_film": "Ga2Zn", "atoms_within_4_Å_of_the_defect_or_described_below,_by_their_numbers_in_this_cell,_xyz_in_Å": "the vacant site: 0.00 0.00 0.00; Zn 67: -1.51 1.54 -1.41; O 162: 2.39 0.08 1.23; O 75: -1.73 -1.69 1.33; Ga 42: -0.81 -2.81 0.33; O 77: -2.58 -0.08 -1.46; Ga 10: 1.40 0.92 2.51; O 118: 0.06 1.94 -2.40; Ga 2: -2.35 -0.15 2.07; Ga 6: 2.43 -1.78 0.96; O 143: 0.98 -2.94 0.86; O 132: -0.01 -0.05 3.23; O 142: 0.71 2.57 2.03; O 106: -1.93 1.58 2.24; O 137: -1.72 2.91 -0.12; O 135: -0.65 -3.11 -1.44; Ga 14: -0.71 3.50 1.29; O 166: 3.70 0.88 -1.09", "nuclei": [{"nucleus": "¹⁷O of atom 106", "is": "the most changed O within 4 Å", "neighbours_(and_how_many_O_each_metal_has)": "Ga at 1.80 Å (4 O), Ga at 1.85 Å (4 O), Zn at 2.00 Å (4 O)", "from_the_defect_Å": 3.36, "in_the_perfect_film": "Ga at 1.83 Å (4 O), Ga at 1.84 Å (5 O), Zn at 2.16 Å (6 O)", "moved_from_there_Å": 0.09, "in_the_perfect_film_in_r²SCAN": {"C_Q_MHz": 3.75, "η": 0.75}, "C_Q_MHz": {"r²SCAN": 3.69, "LAK": 3.52, "HSE06": 3.8}, "η": {"r²SCAN": 0.78, "LAK": 0.79, "HSE06": 0.79}}, {"nucleus": "⁶⁷Zn of atom 67", "is": "the most changed metal within 4 Å", "neighbours": "O at 1.90, 1.90 and 1.94 Å; nearest metal Zn at 2.97 Å", "from_the_defect_Å": 2.58, "in_the_perfect_film": "O at 1.93, 1.94, 1.99 and 2.06 Å; nearest metal Zn at 3.12 Å", "moved_from_there_Å": 0.6, "in_the_perfect_film_in_r²SCAN": {"C_Q_MHz": 15.9, "η": 0.47}, "C_Q_MHz": {"r²SCAN": 46.8, "LAK": 47.7, "HSE06": 47.3}, "η": {"r²SCAN": 0.09, "LAK": 0.09, "HSE06": 0.1}}], "other_atoms_within_4_Å": {"columns": "the atom (and its neighbours), its distance from the defect in Å, C_Q in MHz in the perfect film in r²SCAN, the same here in r²SCAN, LAK and HSE06, and η here in r²SCAN", "rows": ["O 162 (Ga3) 2.69 5.91 5.62 5.25 5.80 0.60", "O 75 (Ga2Zn) 2.76 4.26 -6.42 -6.06 -6.64 0.65", "Ga 42 (4 O) 2.95 22.5 -29.9 -30.0 -31.0 0.73", "O 77 (Ga2Zn) 2.96 5.15 5.58 5.18 5.74 0.33", "Ga 10 (4 O) 3.02 -10.9 22.6 22.7 23.4 0.59", "O 118 (GaZn2) 3.08 5.13 4.79 4.45 4.91 0.97", "Ga 2 (4 O, was 5 O) 3.13 15.1 -21.3 -21.5 -22.1 0.35", "Ga 6 (4 O) 3.17 -13.4 14.5 14.4 15.0 0.80", "O 143 (Ga3) 3.22 5.56 5.79 5.44 5.99 0.57", "O 132 (GaZn2, was Ga2Zn2) 3.23 -3.72 -3.59 -3.40 -3.74 0.93", "O 142 (Ga3, was Ga3Zn) 3.35 -3.59 4.28 3.94 4.47 0.88", "O 137 (GaZn2) 3.38 4.82 4.77 4.55 4.89 0.70", "O 135 (Ga3) 3.49 5.35 4.42 4.08 4.53 0.70", "Ga 14 (4 O) 3.79 17.2 -16.1 -16.2 -16.9 0.81", "O 166 (Ga2Zn) 3.95 4.90 5.03 4.68 5.19 0.62"]}, "run_times": ["r²SCAN ground state, with core levels and field gradients, in VASP, 2 runs (167 to 168 atoms): 550 to 624 s each on 16 vCPUs (AMD EPYC, Intel Xeon).", "LAK ground state, with core levels and field gradients, in VASP (167 atoms): 501 s on 16 vCPUs (Intel Xeon).", "HSE06 ground state, with core levels and field gradients, in VASP (167 atoms): 2,548 s on 16 vCPUs (Intel Xeon)."]}